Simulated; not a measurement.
{"material": "amorphous Ge₄₄As₆Te₅₀", "nominal_atomic_percent": {"As": 6.0, "Ge": 44.0, "Te": 50.0}, "how_its_cells_were_made": "A learned potential (a NEP) cooled 6 melts of about 100 atoms (starting temperature 1200 K) at 0.7 K/ps, under 0.3 GPa, and another, PET-MAD, annealed them. VASP, in r²SCAN+rVV10 without spin, then relaxed each glass's atoms and volume at 0 K. The melts were cooled under a load, which was chosen to bring six trial glasses near their measured densities. So fast a quench leaves more disorder than a real glass has, and the composition may really crystallise or unmix.", "cells": 6, "density": {"method": "The volume that VASP's r²SCAN+rVV10 gave after the learned potential's quench.", "known_error": "It was about 4% under the measured density in 32 chalcogenide glasses and films.", "g_per_cm3": 5.47}, "thermal_conductivity": {"method": "Calculated by the harmonic theory of Allen and Feldman, in r²SCAN+rVV10 without spin, by our plane-wave PAW DFT code. That relaxed each cell's atoms again at its volume, to 0.003 eV/Å, and found its force constants by perturbation theory, at 300 eV and Γ. They were interpolated to 4×4×4 wavevectors. The long-ranged forces of the Born charges are left out in every cell, where the filled and empty levels at that k-point, which may be a defect's, lie within 0.5 eV, and the levels there are smeared by 0.05 eV. A mode's diffusivity sums its couplings to the others by the heat flux, and we gave that sum's delta function a Gaussian's standard deviation of 0.32 to 0.34 meV, which is four spacings of the lower half of the modes. The modes have Bose–Einstein statistics, and the structure is frozen at every temperature. Anharmonicity, the long free paths of sound waves, any electrons' heat and a film's interfaces are left out.", "known_error": "It usually reads low, and it failed its check on changes. For about 35 chalcogenide glasses and films at room temperature, it gave a median of about 0.75 of the measured value, and 0.6 to 1.15 for eight in ten. Most bulk selenides read about 0.7, as did Ge₂Sb₂Te₅, the best-measured film, while one laboratory's films and two Te-rich glasses mostly read high. It followed the changes among bulk Ge–Ga–Se glasses, but among like tellurides it did worse than assuming none. Other temperatures are unchecked, and many such glasses soften or crystallise below 600 K.", "numerical_tests": "In tests on about ten chalcogenide cells, another k-point moved the value at 300 K by up to 4%, and the recommended 500 eV by about 1% at most. Leaving out the Born charges' forces lowered it by 2 to 6%. VASP's force constants, with our own sum, gave 7% more in one cell. Twice the atoms moved GeSe₂'s by −1 ± 3%.", "cautions": ["Some of these results are doubtful; see the notes after them."], "at_300_k_w_per_m_k": 0.166, "its_standard_error_over_the_cells": 0.005, "by_cell_at_300_k_w_per_m_k": {"1": 0.162, "2": 0.153, "3": 0.152, "4": 0.171, "5": 0.186, "6": 0.171}, "thermal_diffusivity_at_300_k_mm2_per_s": 0.126, "by_temperature_w_per_m_k": {"100 K": 0.154, "150 K": 0.161, "200 K": 0.164, "250 K": 0.165, "300 K": 0.166, "400 K": 0.167, "500 K": 0.167, "600 K": 0.167}, "notes_on_the_results": {"cautions": ["In cell 1, some interpolated modes away from Γ are imaginary, and are left out."]}}, "minimum_thermal_conductivity": {"method": "Cahill and Pohl's formula, for comparison, with the speeds of sound from Voigt's averages of VASP's r²SCAN+rVV10 elastic constants. For those a learned potential proposed how the ions follow a strain.", "known_error": "It reads high. For about 35 chalcogenides, the value at 300 K was a median 1.3 times the measured one, and 1.1 to 2.1 for eight in ten. Such cells' Young's moduli average about 14% under the measured ones, so the speeds are probably a little low.", "longitudinal_and_transverse_speeds_km_per_s": [2.58, 1.4], "at_300_k_w_per_m_k": 0.3, "at_high_temperature_w_per_m_k": 0.31}, "thermodynamics": {"method": "Our harmonic sums over the same r²SCAN+rVV10 modes of our DFT code, at constant volume.", "known_error": "They weren't checked against measurements. They leave out anharmonicity, expansion, the glass transition and the configurational entropy.", "heat_capacity_j_per_g_k": {"100 K": 0.192, "150 K": 0.219, "200 K": 0.231, "250 K": 0.237, "300 K": 0.241, "400 K": 0.244, "500 K": 0.246, "600 K": 0.247}, "vibrational_entropy_at_300_k_j_per_k_and_mole_of_atoms": 45.0, "zero_point_energy_mev_per_atom": 21.6}, "vibrations": {"method": "Our sums over the same harmonic r²SCAN+rVV10 modes and Allen–Feldman diffusivities of our DFT code, with the cells pooled. A participation ratio is 1 where all atoms share a mode's energy equally.", "known_error": "They weren't checked against measurements. In four cells of various glasses, VASP's wavenumbers agreed within about 5 cm⁻¹ (root mean square). So small a cell describes the lowest band poorly, and overstates a localised mode's participation ratio.", "columns": ["per cent of the modes", "their mean diffusivity in mm²/s", "per cent of the conductivity at 300 K", "their mean participation ratio at Γ"], "by_wavenumber_per_cm": {"0 to 20": [2.0, 0.6, 10.0, 0.34], "20 to 40": [9.2, 0.318, 23.9, 0.44], "40 to 60": [14.2, 0.224, 26.0, 0.46], "60 to 80": [14.5, 0.16, 19.0, 0.47], "80 to 100": [10.4, 0.108, 9.2, 0.39], "100 to 120": [5.7, 0.057, 2.6, 0.22], "120 to 140": [7.0, 0.047, 2.6, 0.23], "140 to 160": [7.4, 0.036, 2.1, 0.19], "160 to 180": [8.2, 0.03, 1.9, 0.17], "180 to 200": [6.6, 0.022, 1.1, 0.13], "200 to 220": [6.5, 0.019, 1.0, 0.11], "220 to 240": [4.7, 0.014, 0.5, 0.09], "240 to 260": [2.5, 0.006, 0.1, 0.05], "260 to 280": [1.1, 0.003, 0.0, 0.04], "280 to 300": [0.1, 0.0, 0.0, 0.03]}}, "run_times": ["r²SCAN+rVV10 relaxation, perturbation theory and Allen–Feldman sums in our DFT code, 6 runs (100 atoms): 663 to 1,389 s each on 16 vCPUs (AMD EPYC)."]}